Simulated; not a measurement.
{"material": "amorphous SiO₂/largely crystalline HfO₂ with an oxide layer of 50% Lu and 50% Yb", "family": "dipole layers between amorphous silica and largely crystalline hafnia", "design": {"dopant": "Lu", "codopant": "Yb", "share": 50}, "added_cations_1e14_per_cm2": {"Lu": 3.63, "Yb": 3.63}, "method": "Learned potentials made this structure. NEP89 quenched the two films, and PET-MAD relaxed them, and then, with every mass set to 25 u, melted the middle of the stack at 5000 K, held it at 3200 K for 4.5 ps, cooled it to 1400 K in 9 ps and then to 100 K, and relaxed it. r²SCAN in VASP at 420 eV (PAW, Γ point, dipole correction) then relaxed it for up to 12 steps, towards 0.12 eV/Å. Atoms tagged 0 stayed where the potentials put them, and those tagged 2 moved as one body. A threshold shift is the vacuum step of a blank, which is the same stack with a layer of HfO₂, less this stack's. The learned potential is poor for open 4f shells, so it melted Lu in place of Yb, and only the DFT relaxation tells the two apart. There Yb is trivalent, with its 4f electrons held in the core, so their levels are left out of the gap. Our DFT code has no PAW file of Eu, Gd or Yb with 4f in the core, so VASP calculated these cells. The undoped ones are our DFT code's.", "check_against_measurements": "This method missed its check: for six elements, differences between mean shifts were 0.32 V off, where 0.25 was allowed and predicting no change gives 0.44. That supports a large change's direction, and not its size. The other quantities are unchecked. No measured shift was compared for Lu. No measured shift was compared for Yb.", "limits": "There is no silicon channel, gate metal or fixed charge, and the layer was put at the interface by hand. The potentials have no explicit long-range electrostatics. PET-MAD's energies favour large dipoles more than r²SCAN's do, so it probably exaggerates differences between layers. The slab's free faces can set its gap. The melt's height is fixed by an assumed volume for each oxide, which the added thickness mostly repeats.", "note": "This is one small glass. Its step scatters from glass to glass by 0.6 to 1.2 V, depending on the layer, so only the mean of many is a prediction. A state's shares are of its weight inside VASP's PAW spheres, and another division would give other shares.", "zero_of_the_shifts": "The blank only adds HfO₂ to HfO₂, which should shift nothing, yet its vacuum step lies 0.26 ± 0.05 V from that of the stack with no layer, for an unknown cause. So the zero of these shifts is unsure by about that much, and those from the blank were mostly more negative than the measured ones.", "threshold_shift_of_all_cells_V": {"mean": -0.288, "standard_error": 0.083, "cells": 128, "mean_from_the_stack_with_no_layer": -0.023}, "r2SCAN": {"vacuum_step_hafnia_less_silica_eV": -1.85, "slab_gap_eV": 3.916, "highest_filled_state_shares": {"O": 0.95, "Si": 0.02, "Hf": 0.0, "Lu": 0.02, "Yb": 0.01}, "lowest_empty_state_shares": {"O": 0.14, "Si": 0.0, "Hf": 0.85, "Lu": 0.0, "Yb": 0.0}, "threshold_shift_V": 0.621, "largest_force_left_eV_per_angstrom": 0.27, "dopants": {"Lu": {"effective_coordination_number": 5.13, "oxygen_bond_angstrom": 2.191, "share_of_its_oxygens_on_Si": 0.58, "share_of_its_oxygens_on_Hf": 0.32}, "Yb": {"effective_coordination_number": 4.44, "oxygen_bond_angstrom": 2.173, "share_of_its_oxygens_on_Si": 0.56, "share_of_its_oxygens_on_Hf": 0.38}}, "Si_O_Si_bridges": 40, "oxygens_on_one_Si": 16, "O_O_bonds": 0}, "structure_from_the_learned_potentials": {"cell_angstrom": [10.5, 10.5, 29.0], "elements": "O Si O O Si Si O O O O O Si O Si O Si O O Si O O O O Si Si O Si O Si O Si O O O Si Si O O Si O O O Si O Si O Si Si Si O O O Si Si O O O Si O O O O O O O Si O O O O O O O O O Hf Hf O O O O O O O O Hf O O O O O O O Hf O O O O O O Hf Hf O O O O Hf O Hf Hf O O O Hf Hf O O O O Hf O O O Hf O Hf O O O Hf Hf Hf O Hf O Hf O Hf Hf Hf Hf O O Hf Lu Lu O O O O O Yb O Lu O Yb O Yb O Lu O O O Yb", "tags": "10000011001001100010110110111100101010111001000100110000111000100000101021221112222212211222121221111221111112211112122111212222222222111122111111111111111111111111", "positions_angstrom": [[8.346, 9.465, 9.615], [5.124, 1.172, 6.216], [5.323, 3.706, 8.554], [8.865, 1.651, 5.919], [7.66, 2.62, 6.438], [10.136, 1.412, 6.889], [4.782, 1.319, 12.557], [4.582, 3.101, 14.49], [8.237, 4.099, 6.185], [4.528, 6.225, 8.56], [10.03, 9.912, 11.892], [8.641, 9.618, 8.046], [7.549, 8.554, 5.194], [10.361, 1.026, 11.802], [1.01, 3.665, 10.208], [0.167, 6.698, 8.58], [8.772, 8.165, 7.344], [3.753, 8.69, 9.021], [2.938, 10.012, 9.398], [9.89, 0.076, 7.767], [10.489, 1.345, 10.227], [1.426, 0.659, 12.458], [0.75, 8.021, 7.784], [1.154, 9.559, 11.87], [1.806, 6.62, 15.602], [2.434, 0.303, 8.079], [7.222, 8.789, 10.565], [7.818, 7.806, 11.678], [2.201, 4.311, 11.104], [3.449, 4.395, 10.032], [5.025, 7.752, 8.604], [9.002, 6.321, 5.375], [6.004, 1.897, 10.318], [10.246, 2.674, 7.917], [8.763, 3.558, 11.92], [6.013, 2.256, 8.75], [1.994, 5.35, 16.637], [3.163, 4.462, 7.156], [10.284, 2.831, 9.57], [1.891, 5.75, 11.764], [6.315, 9.975, 11.24], [3.552, 1.296, 5.835], [1.809, 5.321, 6.854], [3.912, 0.398, 10.315], [9.44, 5.14, 6.404], [1.423, 5.681, 8.407], [2.34, 0.419, 6.47], [5.348, 3.147, 15.925], [8.935, 7.883, 5.735], [7.305, 10.165, 7.321], [1.743, 9.526, 10.374], [7.242, 3.514, 12.366], [4.047, 4.688, 8.548], [1.264, 8.144, 6.234], [5.156, 1.198, 7.854], [0.493, 4.634, 6.134], [6.19, 7.903, 9.681], [5.255, 0.688, 11.167], [8.937, 3.401, 10.274], [9.471, 5.82, 7.881], [0.996, 1.225, 6.064], [10.416, 8.448, 5.331], [1.492, 8.275, 12.722], [2.024, 6.709, 5.988], [6.22, 2.295, 5.726], [6.49, 9.203, 6.273], [7.465, 2.416, 8.042], [5.609, 8.139, 7.128], [10.288, 7.024, 10.092], [2.268, 9.375, 5.947], [9.539, 4.838, 12.448], [5.518, 10.246, 5.538], [4.427, 5.034, 23.756], [0.372, 5.073, 20.225], [6.911, 10.283, 21.988], [8.386, 3.283, 23.375], [9.252, 6.866, 19.666], [5.249, 8.546, 19.955], [0.135, 6.786, 18.204], [1.661, 3.28, 21.99], [4.429, 8.532, 23.753], [6.908, 3.284, 21.993], [9.634, 3.292, 21.788], [4.429, 1.533, 23.753], [8.138, 7.105, 17.695], [5.796, 5.034, 22.283], [4.387, 10.285, 21.796], [6.362, 3.398, 18.443], [8.46, 1.819, 19.159], [1.662, 6.78, 21.992], [1.987, 1.528, 23.803], [9.681, 1.535, 23.742], [0.226, 1.522, 20.2], [0.548, 5.03, 22.275], [3.484, 0.378, 15.529], [7.241, 8.534, 23.804], [1.986, 5.028, 23.805], [2.868, 9.899, 18.149], [1.159, 7.974, 16.26], [5.658, 1.441, 20.095], [2.731, 1.366, 17.08], [0.551, 8.529, 22.272], [4.383, 6.785, 21.797], [2.677, 7.176, 18.908], [8.182, 8.555, 19.811], [5.424, 10.38, 18.06], [6.811, 1.374, 18.01], [5.742, 6.6, 18.188], [6.692, 8.567, 18.114], [0.552, 1.529, 22.272], [7.242, 1.532, 23.803], [3.315, 4.741, 19.363], [0.168, 10.235, 18.013], [9.418, 10.381, 19.525], [4.68, 3.263, 19.564], [1.987, 8.531, 23.803], [7.974, 10.205, 17.942], [6.91, 6.783, 21.993], [1.664, 10.281, 21.987], [1.588, 5.34, 18.644], [8.457, 4.97, 19.329], [4.898, 8.452, 13.42], [9.68, 5.035, 23.749], [9.765, 3.252, 19.668], [9.682, 8.532, 23.744], [8.387, 6.781, 23.376], [4.382, 3.288, 21.798], [9.634, 6.784, 21.788], [7.24, 5.033, 23.806], [3.132, 3.279, 23.382], [8.388, 10.282, 23.373], [5.799, 1.532, 22.281], [9.637, 10.284, 21.788], [3.134, 10.279, 23.379], [0.3, 8.581, 20.088], [7.207, 5.155, 17.621], [3.245, 1.712, 19.187], [4.46, 6.59, 19.682], [3.133, 6.779, 23.382], [5.8, 8.534, 22.281], [4.217, 10.456, 19.642], [5.601, 5.012, 20.276], [4.178, 2.782, 17.091], [1.286, 8.629, 18.251], [10.052, 6.805, 12.186], [2.977, 1.754, 13.779], [0.597, 5.943, 14.742], [8.908, 4.894, 16.406], [6.476, 1.974, 16.154], [5.153, 5.764, 12.69], [6.171, 8.466, 16.196], [4.381, 8.918, 15.359], [6.006, 4.61, 16.095], [6.65, 7.204, 13.335], [8.599, 7.219, 14.13], [5.21, 3.65, 12.485], [1.62, 2.284, 15.656], [0.336, 3.999, 15.935], [2.814, 3.358, 12.293], [9.43, 6.963, 15.947], [3.19, 7.044, 14.919], [0.513, 3.618, 18.061], [9.568, 2.18, 12.568], [3.389, 6.964, 12.789]]}, "structure_after_r2SCAN": {"cell_angstrom": [10.5, 10.5, 29.0], "elements": "O Si O O Si Si O O O O O Si O Si O Si O O Si O O O O Si Si O Si O Si O Si O O O Si Si O O Si O O O Si O Si O Si Si Si O O O Si Si O O O Si O O O O O O O Si O O O O O O O O O Hf Hf O O O O O O O O Hf O O O O O O O Hf O O O O O O Hf Hf O O O O Hf O Hf Hf O O O Hf Hf O O O O Hf O O O Hf O Hf O O O Hf Hf Hf O Hf O Hf O Hf Hf Hf Hf O O Hf Lu Lu O O O O O Yb O Lu O Yb O Yb O Lu O O O Yb", "tags": "10000011001001100010110110111100101010111001000100110000111000100000101021221112222212211222121221111221111112211112122111212222222222111122111111111111111111111111", "positions_angstrom": [[8.359, 9.445, 9.608], [5.124, 1.172, 6.216], [5.323, 3.706, 8.554], [8.865, 1.651, 5.919], [7.66, 2.62, 6.438], [10.136, 1.412, 6.889], [4.789, 1.289, 12.524], [4.445, 3.182, 14.198], [8.237, 4.099, 6.185], [4.528, 6.225, 8.56], [9.948, 9.808, 11.798], [8.641, 9.618, 8.046], [7.549, 8.554, 5.194], [10.256, 0.918, 11.752], [0.991, 3.658, 10.098], [0.167, 6.698, 8.58], [8.772, 8.165, 7.344], [3.753, 8.69, 9.021], [2.932, 10.009, 9.384], [9.89, 0.076, 7.767], [10.427, 1.332, 10.208], [1.327, 0.577, 12.395], [0.75, 8.021, 7.784], [1.067, 9.479, 11.779], [1.857, 6.635, 15.138], [2.434, 0.303, 8.079], [7.226, 8.776, 10.552], [7.755, 7.783, 11.664], [2.149, 4.281, 11.018], [3.466, 4.387, 10.033], [5.025, 7.752, 8.604], [9.002, 6.321, 5.375], [5.97, 1.945, 10.329], [10.246, 2.674, 7.917], [8.748, 3.452, 11.973], [6.013, 2.256, 8.75], [1.965, 5.306, 16.105], [3.163, 4.462, 7.156], [10.237, 2.818, 9.558], [1.853, 5.723, 11.67], [6.365, 10.02, 11.166], [3.552, 1.296, 5.835], [1.809, 5.321, 6.854], [3.905, 0.386, 10.309], [9.44, 5.14, 6.404], [1.423, 5.681, 8.407], [2.34, 0.419, 6.47], [5.308, 3.161, 15.554], [8.935, 7.883, 5.735], [7.305, 10.165, 7.321], [1.717, 9.5, 10.313], [7.222, 3.587, 12.374], [4.047, 4.688, 8.548], [1.264, 8.144, 6.234], [5.156, 1.198, 7.854], [0.493, 4.634, 6.134], [6.179, 7.907, 9.673], [5.264, 0.674, 11.141], [8.922, 3.409, 10.316], [9.471, 5.82, 7.881], [0.996, 1.225, 6.064], [10.416, 8.448, 5.331], [1.465, 8.204, 12.613], [2.024, 6.709, 5.988], [6.22, 2.295, 5.726], [6.49, 9.203, 6.273], [7.465, 2.416, 8.042], [5.609, 8.139, 7.128], [10.296, 6.975, 10.108], [2.268, 9.375, 5.947], [9.732, 4.545, 12.627], [5.518, 10.246, 5.538], [4.397, 4.972, 23.212], [0.392, 4.993, 19.695], [6.882, 10.221, 21.445], [8.356, 3.222, 22.832], [9.241, 6.832, 19.174], [5.25, 8.489, 19.458], [0.144, 6.743, 17.724], [1.632, 3.218, 21.446], [4.399, 8.47, 23.209], [6.879, 3.223, 21.449], [9.604, 3.23, 21.244], [4.4, 1.471, 23.209], [8.146, 7.06, 17.277], [5.767, 4.972, 21.739], [4.357, 10.224, 21.252], [6.398, 3.35, 17.965], [8.473, 1.773, 18.59], [1.632, 6.718, 21.448], [1.957, 1.466, 23.259], [9.652, 1.474, 23.198], [0.2, 1.467, 19.664], [0.518, 4.969, 21.731], [3.426, 0.398, 15.245], [7.211, 8.473, 23.26], [1.956, 4.966, 23.261], [2.821, 9.883, 17.752], [1.225, 7.975, 15.838], [5.663, 1.376, 19.531], [2.629, 1.389, 16.736], [0.521, 8.468, 21.729], [4.353, 6.724, 21.254], [2.676, 7.116, 18.377], [8.164, 8.523, 19.312], [5.401, 10.265, 17.504], [6.772, 1.318, 17.533], [5.751, 6.572, 17.706], [6.693, 8.512, 17.632], [0.522, 1.468, 21.728], [7.212, 1.471, 23.259], [3.305, 4.703, 18.816], [0.128, 10.14, 17.494], [9.392, 10.353, 18.99], [4.658, 3.223, 19.007], [1.957, 8.47, 23.26], [7.938, 10.156, 17.446], [6.881, 6.721, 21.45], [1.634, 10.219, 21.443], [1.569, 5.268, 18.095], [8.468, 4.926, 18.868], [4.892, 8.506, 13.083], [9.65, 4.974, 23.205], [9.765, 3.21, 19.116], [9.652, 8.47, 23.2], [8.358, 6.72, 22.833], [4.352, 3.227, 21.254], [9.604, 6.723, 21.244], [7.21, 4.971, 23.262], [3.102, 3.218, 22.838], [8.358, 10.22, 22.83], [5.769, 1.471, 21.738], [9.608, 10.222, 21.244], [3.104, 10.218, 22.835], [0.28, 8.512, 19.594], [7.228, 5.12, 17.171], [3.23, 1.655, 18.78], [4.438, 6.528, 19.159], [3.104, 6.718, 22.838], [5.77, 8.472, 21.737], [4.233, 10.392, 19.13], [5.572, 4.956, 19.743], [4.172, 2.78, 16.772], [1.3, 8.581, 17.807], [10.146, 6.583, 12.201], [2.928, 1.735, 13.546], [0.61, 6.038, 14.273], [8.941, 4.91, 15.993], [6.408, 1.946, 15.699], [5.139, 5.795, 12.442], [6.262, 8.308, 15.649], [4.406, 8.978, 15.013], [6.03, 4.605, 15.682], [6.619, 7.179, 13.306], [8.65, 7.056, 13.86], [5.18, 3.682, 12.221], [1.596, 2.303, 15.272], [0.262, 4.006, 15.267], [2.72, 3.288, 12.158], [9.507, 6.985, 15.644], [3.264, 7.066, 14.524], [0.49, 3.58, 17.506], [9.383, 1.981, 12.553], [3.464, 7.04, 12.382]]}, "run_times": ["melt and quench of 2 cells with the learned potential PET-MAD, 64 runs (164 atoms): 2,031 to 5,452 s each on 4 vCPUs (AMD EPYC, Intel Xeon).", "r²SCAN relaxation in VASP, 128 runs (164 atoms): 2,058 to 8,592 s each on 16 vCPUs (AMD EPYC, Intel Xeon).", "HSE06 single point in VASP, 4 runs (164 atoms): 1,301 to 2,022 s each on 16 vCPUs (AMD EPYC, Intel Xeon)."]}